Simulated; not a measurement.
{"formula": "AuScTe2", "space_group": "P-42_1m", "property": "orbital make-up of the electronic states", "method": {"name": "r²SCAN+rVV10, with Löwdin's projections of the states", "program": "our DFT code", "known_error": "In our tests on 61 crystals, our DFT code and VASP agreed within 0.05 eV on a centre and 1 point on a share nine times in ten, but another choice of orbitals often changes a share by 10 to 60% of itself, and typically moves a centre by 0.1 eV, or by 0.3 for an early metal's d and 0.7 for a metal's p."}, "notes": ["Our DFT code projects the states on free atoms' orbitals, made orthogonal by Löwdin's method, and our own script averages over energy, so counts and shares are approximate.", "A shell's centre is the mean energy of the middle 80% of its filled states, over all its element's atoms, and its marks are the means around their 10% and 90% points. Its count includes its share of the bonds, so a formally empty shell has one too.", "Energies are from the valence-band top, and states are counted down to −12 eV, or −17 for Sc 3d, Te 5s and Te 5p. A shell may have gaps between its marks, so its centre is a mean and needn't be a level. Weight in a distant band can pull a mark far out, and the centre too.", "The shares of the highest filled and the lowest empty state are means over any states that are degenerate with them. Those within 0.3 eV can differ, since a flatter band nearby can outweigh that state.", "The rest of the states lies in shells that aren't named, such as most elements' outer s, or in no orbital, as between the atoms. Most metals' empty p shells aren't projected on, so their neighbours' counts and shares take in part of that weight.", "The d shell of Sc is wide enough to take in part of the neighbours' states, so its weight in the filled states can be too high.", "These states are calculated without spin–orbit coupling, which would split Au 5d and Te 5p, and could mix or swap the make-up of the band edges.", "The remaining notes are on the crystal's structure and ground state.", "The ground state's two gaps alone don't show whether spin–orbit coupling has inverted the bands.", "Without spin–orbit coupling, a narrow gap in r²SCAN+rVV10 of a compound of Sb, Te, Hg or Tl can be too wide as well as too narrow.", "With spin–orbit coupling a gap in r²SCAN+rVV10 is usually too narrow, unless the bands are inverted, so it needn't be nearer the real one than the gap without."], "structure": {"cell": {"a": 6.575, "c": 4.742}, "sites": [["Au", "2a", 0, 0, 0], ["Sc", "2c", 0, 0.5, 0.1677], ["Te", "4e", 0.1998, 0.6998, 0.6944]], "relaxed_in": "r²SCAN+rVV10", "starting_structure": "a calculated one from the Alexandria database"}, "values": {"filled_shells": {"Au 5d": {"electrons_per_atom": 9.7, "centre_eV": -4.53, "lower_mark_eV": -5.6, "upper_mark_eV": -2.5}, "Sc 3d": {"electrons_per_atom": 1.8, "centre_eV": -2.7, "lower_mark_eV": null, "upper_mark_eV": -1.0}, "Te 5s": {"electrons_per_atom": 1.8, "centre_eV": -11.83, "lower_mark_eV": -12.5, "upper_mark_eV": -8.3}, "Te 5p": {"electrons_per_atom": 4.6, "centre_eV": -3.34, "lower_mark_eV": -5.8, "upper_mark_eV": -1.0}}, "shares_within_0.3_eV_of_the_valence_band_top_percent": {"Te 5p": 62, "Sc 3d": 21, "Au 5d": 12, "Te 5s": 1, "the rest": 4}, "shares_within_0.3_eV_of_the_conduction_band_bottom_percent": {"Sc 3d": 61, "Te 5p": 12, "Te 5s": 2, "Au 5d": 1, "the rest": 23}, "shares_of_the_highest_filled_state_percent": {"Te 5p": 59, "Sc 3d": 27, "Au 5d": 11, "the rest": 3}, "shares_of_the_lowest_empty_state_percent": {"Sc 3d": 53, "Te 5p": 13, "Te 5s": 5, "Au 5d": 2, "the rest": 27}}, "ground_state": {"method": "r²SCAN+rVV10", "program": "our DFT code", "energy_above_hull_meV_per_atom": 61, "magnetic_order": "none"}, "notes_on_the_results": {"notes": ["Part of Sc 3d lies far down, among the s bands, which pull its lower mark down to −7.6 eV, so that isn't given as a value."]}, "run_times": {"this_property": ["Our DFT code, r²SCAN+rVV10 single point with density of states (8 atoms, 150 k-points, 972-point k-mesh for the density of states): 23 s on 16 vCPUs (AMD EPYC)."]}}